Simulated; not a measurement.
{"formula": "NpOBr4", "space_group": "I4/m", "property": "band gap", "method": {"name": "HSE06, without phonons or spin–orbit coupling", "program": "dft", "known_error": "We have no test on such magnets, and in our tests on four magnetic dioxides of actinides HSE06 missed the measured gap by 0.3 eV on average."}, "notes": ["Whether the gap is direct is judged in the zone of the magnetic cell, which is twice as large as the crystal's primitive cell and folds its bands.", "Spin–orbit coupling, which is left out, splits a partly filled f shell, and may change this gap markedly.", "The remaining notes are on the crystal's structure and ground state.", "A partly filled 5f shell has several states in r²SCAN, and a calculation can end in one that is up to 0.1 eV per atom above the lowest, with another gap and another ranking of the magnetic orders.", "The ground state's moments on neptunium are the spins alone, without the orbital moments that spin–orbit coupling brings. The real moments on neptunium, and their order, may be quite different, or they may vanish.", "r²SCAN puts the filled 5f levels of neptunium too high and the empty ones too low, so the real gap may be much wider than r²SCAN's, as it was by 1.5 to 2 eV in our tests of three dioxides.", "r²SCAN+rVV10 can choose the wrong magnetic order, or give one to a crystal that really has none."], "structure": {"cell": {"a": 9.384, "c": 4.051}, "sites": [["Np", "2a", 0, 0, 0], ["O", "2b", 0, 0, 0.5], ["Br", "8h", 0.0725, 0.2697, 0]], "relaxed_in": "r²SCAN+rVV10", "starting_structure": "a calculated one from the Alexandria database"}, "values": {"band_gap_eV": 1.75, "gap_type": "indirect", "least_direct_gap_eV": 1.82, "band_gap_with_spin_orbit_eV": null}, "ground_state": {"method": "r²SCAN+rVV10", "program": "dft", "energy_above_hull_meV_per_atom": 60, "band_gap_eV": 1.08, "band_gap_with_spin_orbit_eV": 0.82, "magnetic_order": "antiferromagnetic"}, "notes_on_the_results": {"notes": ["HSE06 with spin–orbit coupling isn't set up here for magnets. The change that the coupling makes in r²SCAN+rVV10 would leave a gap of 1.49 eV, but what it does to this partly filled shell there needn't hold in HSE06."]}, "run_times": {"this_property": ["HSE06 single point with band energies (12 atoms, 18 k-points, bands at 10 k-points, spin-polarised): 12 min on 16 vCPUs (Intel Xeon).", "PBEsol+U single point, 2 runs (12 atoms, 12 k-points, spin-polarised): 11 to 26 s each on 4 vCPUs (Intel Xeon).", "PBEsol+U search for the lowest filling of the orbitals (12 atoms, 12 k-points, spin-polarised, light settings): 12 s on 4 vCPUs (Intel Xeon).", "HSE06 single point (12 atoms, 18 k-points, spin-polarised): 4.2 min on 16 vCPUs (Intel Xeon).", "Together these used 4.3 vCPU-hours."]}}